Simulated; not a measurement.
{"series": "Loss of H from NHₙBr₃₋ₙ as a radical, in the gas", "what_changes": "the number of H ligands, n", "about": "These values are gathered from the members' own records, and the series may have further members that aren't given here. A pair of members is compared in the methods that have both. The methods disagree on it if two put it in opposite orders, each by more than any stated margin, and it's otherwise too close to tell if one is within that margin. Signs are counted likewise. A percentage is null where the mean size is within the margin. Agreement between methods doesn't show that they're right.", "quantities": [{"quantity": "the reaction's enthalpy at 298 K, in kJ/mol", "methods_and_checks": ["Single points, in Gaussian bases, on PBE0-D3(BJ) structures, with shared vibrational and spin–orbit terms. CCSD(T) is in a triple-zeta basis, with MP2's correction to quadruple zeta. A member may never have been made. The check that follows covers only the members that are marked as within it. On 36 measured main-group bond enthalpies (nearly all to H, halogens or alkyls, and none of them to Ga or In), ωB97M-V is off by a mean of 10 kJ/mol (3.1%), and passes the marks that were set beforehand."], "members": [{"member": "NHBr2", "ωB97M-V": 350.0, "PBE0-D3(BJ)": 329.2, "r²SCAN-D4": 318.5, "ωB97M(2)": 348.1, "CCSD(T)": 347.2}, {"member": "NH2Br", "ωB97M-V": 392.4, "PBE0-D3(BJ)": 375.8, "r²SCAN-D4": 368.3, "ωB97M(2)": 392.2, "CCSD(T)": 390.4}, {"member": "NH3", "ωB97M-V": 448.1, "PBE0-D3(BJ)": 435.4, "r²SCAN-D4": 430.3, "ωB97M(2)": 450.0, "CCSD(T)": 445.8}], "agreement": {"margin": 4.0, "all methods": {"on_each_member's_sign": {"agree": 3, "disagree": 0}, "on_each_pair's_order": {"agree": 3, "disagree": 0}}, "PBE0-D3(BJ) against ωB97M-V": {"on_each_member's_sign": {"agree": 3, "disagree": 0}, "on_each_pair's_order": {"agree": 3, "disagree": 0}, "mean_difference": -16.7, "mean_absolute_difference_as_percent_of_the_mean_size": 4.2, "mean_absolute_difference_in_changes_between_members_as_percent_of_their_mean_size": 8.3}, "r²SCAN-D4 against ωB97M-V": {"on_each_member's_sign": {"agree": 3, "disagree": 0}, "on_each_pair's_order": {"agree": 3, "disagree": 0}, "mean_difference": -24.5, "mean_absolute_difference_as_percent_of_the_mean_size": 6.2, "mean_absolute_difference_in_changes_between_members_as_percent_of_their_mean_size": 14.0}, "ωB97M(2) against ωB97M-V": {"on_each_member's_sign": {"agree": 3, "disagree": 0}, "on_each_pair's_order": {"agree": 3, "disagree": 0}, "mean_difference": -0.0667, "mean_absolute_difference_as_percent_of_the_mean_size": 0.3, "mean_absolute_difference_in_changes_between_members_as_percent_of_their_mean_size": 3.9}, "CCSD(T) against ωB97M-V": {"on_each_member's_sign": {"agree": 3, "disagree": 0}, "on_each_pair's_order": {"agree": 3, "disagree": 0}, "mean_difference": -2.37, "mean_absolute_difference_as_percent_of_the_mean_size": 0.6, "mean_absolute_difference_in_changes_between_members_as_percent_of_their_mean_size": 0.8}}}, {"quantity": "the length of the bond that breaks, in Å", "methods_and_checks": ["Relaxed in PBE0-D3(BJ), in the DFT code. On 33 measured gas-phase bond lengths, PBE0-D3(BJ) is off by a mean of 0.009 Å (0.5%), and passes the marks that were set beforehand."], "members": [{"member": "NHBr2", "PBE0-D3(BJ)": 1.019}, {"member": "NH2Br", "PBE0-D3(BJ)": 1.016}, {"member": "NH3", "PBE0-D3(BJ)": 1.012}]}]}